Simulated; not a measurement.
{"series": "Interstitial Cl at the 90° Shockley partial (double period) in diamond-cubic elements", "what_changes": "the host", "about": "These values are gathered from the members' own records, and the series may have further members that aren't given here. A pair of members is compared in the methods that have both. The methods disagree on it if two put it in opposite orders, each by more than any stated margin, and it's otherwise too close to tell if one is within that margin. Signs are counted likewise. A percentage is null where the mean size is within the margin. Agreement between methods doesn't show that they're right.", "quantities": [{"quantity": "the binding energy at the best place found, with the Fermi level at mid-gap unless a note says otherwise, in eV (positive for attraction)", "methods_and_checks": ["Plane-wave PAW DFT, on periodic arrays of dislocations 1 to 4 nm apart. r²SCAN relaxed the structures, and the other methods are single points. This kind of calculation missed its small check against measurements. In Si, r²SCAN binds neutral O 44% and neutral B 90% more strongly than measured, and neutral Au 53% more weakly, though measurements average over sites. A weaker check of sites, mostly against images of nitride alloys, passed with 9 of 10: in eight cases in GaN, AlN and diamond (four from one experiment) r²SCAN puts the solute on the observed side of the core, as its size alone would, and in GaN it picks the dislocation that gathers more Al, but not the one that gathers more Mg. Binding energies in other hosts, and the charge levels, are unchecked."], "members": [{"member": "Si", "note": "Its charge is +1 at the core and +1 in the perfect crystal.", "r²SCAN": 1.77, "HSE06": 1.75, "dielectric-dependent r²SCAN hybrid": 1.81}, {"member": "Ge", "note": "Its charge is −1 at the core and +1 in the perfect crystal. Its record lists doubts.", "r²SCAN": 1.6, "HSE06": 1.67, "dielectric-dependent r²SCAN hybrid": 1.62}], "agreement": {"margin": 0.03, "all methods": {"on_each_member's_sign": {"agree": 2, "disagree": 0}, "on_each_pair's_order": {"agree": 1, "disagree": 0}}, "HSE06 against r²SCAN": {"on_each_member's_sign": {"agree": 2, "disagree": 0}, "on_each_pair's_order": {"agree": 1, "disagree": 0}, "mean_difference": 0.025, "mean_absolute_difference_as_percent_of_the_mean_size": 2.7, "mean_absolute_difference_in_changes_between_members_as_percent_of_their_mean_size": 52.9}, "dielectric-dependent r²SCAN hybrid against r²SCAN": {"on_each_member's_sign": {"agree": 2, "disagree": 0}, "on_each_pair's_order": {"agree": 1, "disagree": 0}, "mean_difference": 0.03, "mean_absolute_difference_as_percent_of_the_mean_size": 1.8, "mean_absolute_difference_in_changes_between_members_as_percent_of_their_mean_size": 11.8}}}]}